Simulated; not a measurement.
{"formula": "CaLa4Y3S8", "space_group": "R-3m", "property": "orbital make-up of the electronic states", "method": {"name": "r²SCAN, with Löwdin's projections of the states", "program": "our DFT code", "known_error": "In our tests on 61 crystals, our DFT code and VASP agreed within 0.05 eV on a centre and 1 point on a share nine times in ten, but another choice of orbitals often changes a share by 10 to 60% of itself, and typically moves a centre by 0.1 eV, or by 0.3 for an early metal's d and 0.7 for a metal's p."}, "notes": ["Our DFT code projects the states on free atoms' orbitals, made orthogonal by Löwdin's method, and our own script averages over energy, so counts and shares are approximate.", "A shell's centre is the mean energy of the middle 80% of its filled states, over all its element's atoms, and its marks are the means around their 10% and 90% points. Its count includes its share of the bonds, so a formally empty shell has one too.", "Energies are from the Fermi level, and states are counted down to −12 eV, or −17 for La 5d, Y 4d and S 3p. A shell may have gaps between its marks, so its centre is a mean and needn't be a level. Weight in a distant band can pull a mark far out, and the centre too.", "Densities of states are of both spins, and are converged to about 5%, except beside narrow peaks and in dips. Those at the Fermi level are averaged over about 0.1 eV, so beside a steep edge they take in its tail.", "The rest of the states lies in shells that aren't named, such as most elements' outer s, or in no orbital, as between the atoms. Most metals' empty p shells aren't projected on, so their neighbours' counts and shares take in part of that weight.", "The empty d shell of Ca is projected on for the shares, and not for the counts.", "The d shells of Ca, La and Y are wide enough to take in part of the neighbours' states, so their weight in the filled states and at the Fermi level can be too high.", "The f shell of La is empty in the free atom, so its count is mixed in from other states, and its weight in the filled states and at the Fermi level depends much on the projection."], "values": {"filled_shells": {"La 5d": {"electrons_per_atom": 2.2, "centre_eV": null, "lower_mark_eV": null, "upper_mark_eV": -0.3}, "La 4f": {"electrons_per_atom": 0.2, "centre_eV": -2.54, "lower_mark_eV": -5.3, "upper_mark_eV": -0.1}, "Y 4d": {"electrons_per_atom": 2.0, "centre_eV": null, "lower_mark_eV": null, "upper_mark_eV": -0.4}, "S 3p": {"electrons_per_atom": 4.7, "centre_eV": -4.94, "lower_mark_eV": -6.0, "upper_mark_eV": -4.2}}, "states_at_the_fermi_level_per_eV_per_atom": 0.52, "mean_states_per_eV_per_atom_in_ranges_from_the_fermi_level": {"−1.5 to 0 eV": 0.27, "−0.3 to 0 eV": 0.4, "0 to 0.3 eV": 0.5, "0 to 1.5 eV": 0.77}, "shares_at_the_fermi_level_percent": {"La 5d": 49, "Y 4d": 24, "La 4f": 10, "S 3p": 7, "Ca 3d": 3, "the rest": 6}, "states_at_the_fermi_level_per_eV_per_atom_of_its_element": {"Ca 3d": 0.25, "La 5d": 1.01, "La 4f": 0.21, "Y 4d": 0.67, "S 3p": 0.071}}, "structure": {"cell": {"a": 8.042, "c": 20.081}, "sites": [["Ca", "3a", 0, 0, 0], ["La", "3b", 0, 0, 0.5], ["La", "9d", 0.5, 0, 0.5], ["Y", "9e", 0.5, 0, 0], ["S", "6c", 0, 0, 0.2569], ["S", "18h", 0.1657, 0.8343, 0.5901]], "relaxed_in": "r²SCAN", "starting_structure": "a calculated one from the Alexandria database"}, "ground_state": {"method": "r²SCAN", "program": "our DFT code", "energy_above_hull_meV_per_atom": 16, "magnetic_order": "none"}, "notes_on_the_results": {"notes": ["Part of La 5d lies far down, among the s bands, which pull its lower mark down to −10.2 eV, and can pull its centre too, which comes out at −3.44 eV, so neither is given as a value.", "Part of Y 4d lies far down, among the s bands, which pull its lower mark down to −11.1 eV, and can pull its centre too, which comes out at −4.12 eV, so neither is given as a value.", "Within 1.5 eV of the Fermi level the density of states, per eV and atom and averaged over about 0.1 eV, is highest (2.03) at the upper end of that range. Within 1.5 eV of the Fermi level it is lowest (0.12) at the lower end of that range."]}, "run_times": {"this_property": ["Our DFT code, r²SCAN single point with density of states, 2 runs (16 atoms, 6×6×6 k-mesh, 10×10×10 k-mesh for the density of states): 28 to 35 s each on 16 vCPUs (AMD EPYC).", "Of these, the runs added for the analysis of the shells (methods run: r²SCAN) used 7.5 vCPU-minutes.", "Of these, the runs added for the analysis of the Fermi level (methods run: r²SCAN) used 9.3 vCPU-minutes.", "A calculation may also rest on runs that weren't added for it."]}}